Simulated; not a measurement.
{"formula": "Sr3Fe2WO9", "space_group": "C2/m", "property": "surface energy and band edges", "of": {"face": "(0 0 1)", "terminations": ["Fe2O2, with O at 0.19 Å beneath it as cut", "O, with O at 0.47 Å and 2 Sr at 0.64 Å beneath it as cut"]}, "method": {"name": "r²SCAN+U (U = 2.5 eV on Fe and 3 eV on W) on a slab", "program": "dft"}, "notes": ["The cut breaks 28.6 Sr–O (2.60 to 3.10 Å) and 8.6 Fe–O (1.99 to 2.09 Å) bonds per nm², for the two new faces together.", "The slab's two sides differ, so its energy and stress are their means, and any pair of numbers is in the order of the terminations.", "With a U, the d or f electrons at a face may have several states, and no other was sought.", "The slab is bare and stoichiometric. A learned potential (PET-OMat) chose its cut.", "The values leave out spin–orbit coupling.", "The remaining notes are on the crystal's structure and ground state.", "In our tests on oxides, the gap in r²SCAN with a U missed measured ones by 0.5 eV on average, and was about as often too wide as too narrow.", "r²SCAN+U can choose the wrong magnetic order, or give one to a crystal that really has none."], "caution": "Some of these results are doubtful; see the notes after them.", "values": {"mean_surface_energy_J_per_m2": null, "ionisation_energy_eV": null, "electron_affinity_eV": null}, "structure": {"cell": {"a": 17.591, "b": 7.945, "c": 5.555, "beta": 108.25}, "sites": [["Sr", "4g", 0, 0.233, 0], ["Sr", "8j", 0.159, 0.2408, 0.657], ["Fe", "2c", 0, 0, 0.5], ["Fe", "2d", 0, 0.5, 0.5], ["Fe", "4i", 0.1641, 0, 0.164], ["W", "4i", 0.3326, 0, 0.8348], ["O", "4h", 0, 0.2555, 0.5], ["O", "4i", 0.0778, 0, 0.3056], ["O", "4i", 0.0936, 0, 0.8237], ["O", "4i", 0.2419, 0, 0.5362], ["O", "4i", 0.2661, 0, 0.0486], ["O", "4i", 0.4014, 0, 0.6253], ["O", "4i", 0.4257, 0, 0.1282], ["O", "8j", 0.1694, 0.2585, 0.169]], "relaxed_in": "r²SCAN+U (U = 2.5 eV on Fe and 3 eV on W)", "starting_structure": "a guess, made by putting other elements into another crystal's structure, and relaxing or resizing it with learned potentials", "slab": {"atoms": 180, "thickness_A": 15.8, "surface_cell": {"a": 7.95, "b": 17.59, "gamma": 90.0}}}, "ground_state": {"method": "r²SCAN+U", "program": "dft", "energy_above_hull_meV_per_atom": 0, "magnetic_order": "antiferromagnetic"}, "notes_on_the_results": {"notes": ["As cut, the slab has an electric field inside, from a polar cut or from charge that passes between its sides, and it wasn't relaxed. Another termination of this face needn't have one. Such a field tilts a slab's levels, and makes its energy depend on its thickness. So its figures are unreliable, and none is given as a value."], "on_the_method": {"known_error": "None applies, since it gives no value."}}, "run_times": {"this_property": ["The learned potential PET-OMat, first guess at the structure, which DFT may not use (60 atoms): 12 s on 4 vCPUs (AMD EPYC).", "The learned potential PET-OMat, screening and relaxations of candidate slabs, 7 runs: from 11 s (at most 96 atoms) to 25 min (at most 200 atoms, 11 faces) on 16 vCPUs, summing to 36 min.", "r²SCAN+U relaxation in a fixed cell, 6 runs (spin-polarised, cell with vacuum): from 2.3 min (60 atoms, 9 k-points, 7 steps) to 14 min (120 atoms, 3 k-points, 10 steps) on 16 vCPUs (Intel Xeon), summing to 49 min.", "r²SCAN+U single point, 14 runs (spin-polarised): from 13 s (60 atoms, 24 k-points) to 20 min (180 atoms, 6 k-points, cell with vacuum) on 16 vCPUs, summing to 76 min.", "r²SCAN+U single point (180 atoms, 28 k-points, spin-polarised, cell with vacuum): 27 min on 32 vCPUs (Intel Xeon).", "r²SCAN+U single point with band energies, 4 runs (spin-polarised): from 26 s (60 atoms, 12 k-points, bands at 1 k-point) to 38 min (180 atoms, 8 k-points, bands at 14 k-points, cell with vacuum) on 16 vCPUs, summing to 64 min.", "HSE06 single point with band energies (60 atoms, 8 k-points, bands at 3 k-points, spin-polarised): 1.7 min on 32 vCPUs (Intel Xeon).", "HSE06 single point, 3 runs (spin-polarised, cell with vacuum): from 6.4 min (60 atoms, 6 k-points) to 13 min (120 atoms, 2 k-points) on 16 vCPUs, summing to 29 min.", "Together these used 83 vCPU-hours.", "These runs were for 4 cuts of its faces together."]}}